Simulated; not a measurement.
{"formula": "SrPd4As3", "space_group": "P4/mmm", "property": "plasma frequency and Fermi velocity", "method": {"name": "r²SCAN", "program": "The DFT code and BoltzTraP2 26.3.1", "known_error": "In our tests on 28 metals, its plasma frequencies missed the measured ones by 13% in the median and were mostly too high, most of all in the magnets Fe and FeSn, at 1.7 and 2.6 times the measured."}, "notes": ["BoltzTraP2 interpolated the bands from 324 irreducible k-points. The sums over the Fermi surface are at 300 K, without spin–orbit coupling. The plasma frequency is Drude's, unscreened. All electrons are taken to have one mean free path λ, which isn't calculated. Correlations that make electrons heavier are left out."], "structure": {"cell": {"a": 4.314, "c": 8.043}, "sites": [["Sr", "1a", 0, 0, 0], ["Pd", "4i", 0, 0.5, 0.3235], ["As", "1b", 0, 0, 0.5], ["As", "2h", 0.5, 0.5, 0.1584]], "relaxed_in": "r²SCAN", "starting_structure": "a calculated one from the Alexandria database"}, "values": {"plasma_frequency_eV": 4.66, "rms_fermi_velocity_1e5_m_per_s": 5.73, "resistivity_times_mean_free_path_1e-16_ohm_m2": 13.3, "lowest_plasma_frequency_eV": 4.29, "highest_plasma_frequency_eV": 4.83, "resistivity_times_mean_free_path_along_best_axis_1e-16_ohm_m2": 12.5, "resistivity_times_mean_free_path_along_worst_axis_1e-16_ohm_m2": 15.1}, "ground_state": {"method": "r²SCAN", "program": "dft", "energy_above_hull_meV_per_atom": 43, "magnetic_order": "none"}, "notes_on_the_results": {"notes": ["The plasma frequency is 4.83 eV in the ab plane and 4.29 along c, with a root mean square of 4.66. On their own k-mesh, these sums have 0.47 states per eV and atom at the Fermi level.", "The resistivity times λ is 12.5 × 10⁻¹⁶ Ω m² in the ab plane and 15.1 along c, with a harmonic mean of 13.3."]}, "run_times": {"this_property": ["r²SCAN single point with band energies, 2 runs (8 atoms, 294 k-points): 17 s (bands at 60 k-points) and 18 s (bands at 140 k-points) on 4 vCPUs (AMD EPYC).", "r²SCAN single point with band energies, 3 runs (8 atoms, 294 k-points): from 8 s (bands at 324 k-points) to 10 s (bands at 320 k-points) on 16 vCPUs, summing to 28 s.", "BoltzTraP2, band interpolation and Boltzmann transport, 3 runs (8 atoms, 5 bands): from 4 s (60 irreducible k-points) to 6 s (324 irreducible k-points) on 4 vCPUs (AMD EPYC), summing to 16 s.", "Together these used 11 vCPU-minutes."]}}